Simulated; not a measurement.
{"formula": "Ni6GeSi", "space_group": "P4/mmm", "property": "electric field gradients and quadrupole couplings", "method": {"name": "r²SCAN", "program": "our DFT code", "known_error": "In our tests on 74 crystals, 83 quadrupole couplings of various elements lay typically 10% from the measured ones, and within 25% four times in five, though small ones can be far off."}, "notes": ["The gradients are for atoms at rest. Vzz is the tensor's principal value of largest size. A coupling is the size of eQVzz/h, for the isotope's tabulated quadrupole moment Q (Stone, IAEA, INDC(NDS)-0833, 2021). A site's number counts its element's sites in the structure's order."], "caution": "Some of these results are doubtful; see the notes after them.", "values": {"sites": {"Ni1": {"Vzz_1e21_V_per_m2": -5.1, "asymmetry": 0.0, "isotope": "61Ni", "quadrupole_coupling_size_MHz": 20.0, "highest_NQR_line_MHz": 9.99}, "Ni2": {"Vzz_1e21_V_per_m2": -5.05, "asymmetry": 0.0, "isotope": "61Ni", "quadrupole_coupling_size_MHz": 19.8, "highest_NQR_line_MHz": 9.88}, "Ni3": {"Vzz_1e21_V_per_m2": -5.08, "asymmetry": 0.0, "isotope": "61Ni", "quadrupole_coupling_size_MHz": 19.9, "highest_NQR_line_MHz": 9.95}, "Ge": {"Vzz_1e21_V_per_m2": 0.97, "asymmetry": 0.0, "Vzz_axis": "along c", "isotope": "73Ge", "quadrupole_coupling_size_MHz": 4.6, "highest_NQR_line_MHz": 0.767}, "Si": {"Vzz_1e21_V_per_m2": -0.34, "asymmetry": 0.0}}}, "structure": {"cell": {"a": 3.499, "c": 6.998}, "sites": [["Ni", "1a", 0, 0, 0], ["Ni", "1b", 0, 0, 0.5], ["Ni", "4i", 0, 0.5, 0.2567], ["Ge", "1c", 0.5, 0.5, 0], ["Si", "1d", 0.5, 0.5, 0.5]], "relaxed_in": "r²SCAN", "starting_structure": "a calculated one from the Materials Project"}, "ground_state": {"method": "r²SCAN", "program": "our DFT code", "energy_above_hull_meV_per_atom": 0, "magnetic_order": "none"}, "notes_on_the_results": {"notes": ["By Löwdin's projections, Ge's p orbital along the axis of Vzz holds 1.03 electrons, and the two across it 1.04 each on average. These counts move charge from anions to cations, so they compare only between sites with like neighbours, and to about 0.03 electron. In our tests an imbalance of under 0.2 electron followed the gradient poorly.", "The gradient at Ni1, Ni2 and Ni3 is less sure than the known error says. In our repeats of gradients over 0.3 × 10²¹ V/m² that passed our other checks, our DFT code's and VASP's sizes differed by over a quarter at 17 of 48 sites of Ni and 12 of 44 of Ir, against 4% of all others.", "At Ni1, Ni2, Ni3 and Si, a coarser mesh of k-points may change the gradient by up to a quarter, or by 0.04 × 10²¹ V/m² where it is small."]}, "run_times": {"this_property": ["Our DFT code, r²SCAN single point with electric field gradients (8 atoms, 4,624 k-points): 17 s on 16 vCPUs (AMD EPYC).", "Our DFT code, r²SCAN single point with electric field gradients (8 atoms, 2,250 k-points): 36 s on 4 vCPUs (AMD EPYC).", "Our DFT code, r²SCAN single point (8 atoms, 980 k-points): 26 s on 4 vCPUs (AMD EPYC).", "Together these used 8.7 vCPU-minutes."]}}